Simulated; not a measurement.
{"formula": "FeTi3Sb2(PO4)6", "space_group": "R3", "property": "effective masses", "method": {"name": "r²SCAN+U without spin–orbit coupling or phonons, as the bare bands' conductivity masses, averaged over each edge's carriers at 300 K", "program": "The DFT code and BoltzTraP2 26.3.1"}, "notes": ["A carrier's mass is the harmonic mean over directions.", "The distance to the next band is the least at one k-point, among the states within 0.1 eV of the edge.", "A density-of-states mass is that of one band with both spins which would hold as many carriers.", "The moments are held in their order, which a real crystal may have lost at 300 K. Another order, even of nearly the same energy, can halve or double a heavy mass.", "Values are capped at 50 mₑ. A heavier mass is only rough, and the interpolation's noise can make it far too light.", "These masses can depend strongly on the U, and with the same U two codes differed by a quarter in one of our tests. Real carriers in such a crystal may hop as small polarons, which are left out.", "Coordinates of k are in the reciprocal axes of the conventional cell.", "The remaining notes are on the crystal's structure and ground state.", "In our tests on oxides, the gap in r²SCAN with a U missed measured ones by 0.5 eV on average, and was about as often too wide as too narrow.", "r²SCAN+U can choose the wrong magnetic order, or give one to a crystal that really has none."], "caution": "Some of these results are doubtful; see the notes after them.", "structure": {"cell": {"a": 8.501, "c": 23.184}, "sites": [["Fe", "3a", 0, 0, 0.0158], ["Ti", "3a", 0, 0, 0.2004], ["Ti", "3a", 0, 0, 0.5046], ["Ti", "3a", 0, 0, 0.7006], ["Sb", "3a", 0, 0, 0.3749], ["Sb", "3a", 0, 0, 0.8855], ["P", "9b", 0.036, 0.3728, 0.7631], ["P", "9b", 0.0452, 0.6686, 0.265], ["O", "9b", 0.084, 0.2477, 0.0462], ["O", "9b", 0.0512, 0.2047, 0.749], ["O", "9b", -0.0067, 0.8128, 0.2577], ["O", "9b", 0.1286, 0.4537, 0.8199], ["O", "9b", 0.1665, 0.706, 0.3174], ["O", "9b", 0.1206, 0.6382, 0.2093], ["O", "9b", 0.1885, 0.7207, 0.6086], ["O", "9b", 0.1433, 0.5117, 0.1032]], "relaxed_in": "r²SCAN+U (U = 2.5 eV on Fe and 1.4 eV on Ti)", "starting_structure": "a calculated one from the Materials Project"}, "values": {"electron_mass_mₑ": "over 50", "electron_masses_by_direction_mₑ": {"in the ab plane": "over 50", "along c": 41}, "electron_density_of_states_mass_mₑ": 18, "effective_density_of_conduction_states_at_300_K_per_cm3": 1.9e+21, "conduction_bottom_at": "near k = (0.01, 0.26, 0.13)", "distance_to_the_next_conduction_band_of_its_spin_eV": 0.0, "distance_to_the_conduction_bottom_of_the_other_spin_eV": 0.05, "hole_mass_mₑ": "over 50", "hole_masses_by_direction_mₑ": {"in the ab plane": "over 50", "along c": "over 50"}, "hole_density_of_states_mass_mₑ": 12, "effective_density_of_valence_states_at_300_K_per_cm3": 1e+21, "valence_top_at": "Γ", "distance_to_the_next_valence_band_of_its_spin_eV": 0.03, "distance_to_the_valence_top_of_the_other_spin_eV": 0.45}, "ground_state": {"method": "r²SCAN+U", "program": "dft", "energy_above_hull_meV_per_atom": 66, "magnetic_order": "ferromagnetic", "kind_of_order_is_decided_in_this_method": false}, "notes_on_the_results": {"notes": ["Electrons, whose edge lies at a point near k = (0.01, 0.26, 0.13): 70 mₑ in the ab plane and 41.3 along c, with a harmonic mean of 57. Their density-of-states mass, that of one band with both spins which would hold as many carriers as all their valleys do, is 17.6 mₑ. At the edge's own wavevector, the next band of its spin lies 0.04 eV higher. Among the states within 0.1 eV of the edge, that vertical distance falls to zero. The other spin's edge lies about 0.05 eV higher.", "Holes, whose edge lies at Γ: 170 mₑ in the ab plane and 180 along c, with a harmonic mean of 170. Their density-of-states mass, that of one band with both spins which would hold as many carriers as all their valleys do, is 11.8 mₑ. At the edge's own wavevector, the next band of its spin lies 0.09 eV lower. Among the states within 0.1 eV of the edge, that vertical distance falls to about 0.03 eV. The other spin's edge lies about 0.45 eV lower.", "The gap of these bands, 0.91 eV, is well under HSE06's, 1.83, but HSE06 can overstate the gaps of such compounds, so either may be the nearer.", "A check of the slopes at some points suggests that the interpolation makes the electrons about 12% too heavy.", "The remaining notes are on the crystal's structure and ground state.", "The crystal's relaxation moved far from the starting structure.", "The magnetic order is undecided, since the lowest states are too close to rank with confidence."], "on_the_method": {"known_error": "We have no test on magnets or on bands as narrow as its electrons' and holes', whose masses depend strongly on the functional and the U, and whose real carriers often hop as small polarons."}}, "run_times": {"this_property": ["r²SCAN+U single point with band energies, 5 runs (36 atoms, 108 k-points, spin-polarised): from 35 s (bands at 1 k-point) to 6.5 min (bands at 320 k-points) on 16 vCPUs (AMD EPYC), summing to 14 min.", "BoltzTraP2, band interpolation and Boltzmann transport (36 atoms, 9 bands, 26 irreducible k-points): 3 s on 4 vCPUs (AMD EPYC).", "Together these used 3.7 vCPU-hours."]}}